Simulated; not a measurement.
{"formula": "RbCaInTe3", "space_group": "Cmcm", "property": "orbital make-up of the electronic states", "method": {"name": "r²SCAN+rVV10, with Löwdin's projections of the states", "program": "our DFT code", "known_error": "In our tests on 61 crystals, our DFT code and VASP agreed within 0.05 eV on a centre and 1 point on a share nine times in ten, but another choice of orbitals often changes a share by 10 to 60% of itself, and typically moves a centre by 0.1 eV, or by 0.3 for an early metal's d and 0.7 for a metal's p."}, "notes": ["Our DFT code projects the states on free atoms' orbitals, made orthogonal by Löwdin's method, and our own script averages over energy, so counts and shares are approximate.", "A shell's centre is the mean energy of the middle 80% of its filled states, over all its element's atoms, and its marks are the means around their 10% and 90% points. Its count includes its share of the bonds, so a formally empty shell has one too.", "Energies are from the valence-band top, and states are counted down to −17 eV. A shell may have gaps between its marks, so its centre is a mean and needn't be a level. Weight in a distant band can pull a mark far out, and the centre too.", "The shares of the highest filled and the lowest empty state are means over any states that are degenerate with them. Those within 0.3 eV can differ, since a flatter band nearby can outweigh that state.", "The rest of the states lies in shells that aren't named, such as most elements' outer s, or in no orbital, as between the atoms. Most metals' empty p shells aren't projected on, so their neighbours' counts and shares take in part of that weight.", "The empty d shell of Ca is projected on for the shares, and not for the counts.", "The d shell of Ca is wide enough to take in part of the neighbours' states, so its weight in the filled states can be too high.", "These states are calculated without spin–orbit coupling, which would split In 5p, Rb 4p and Te 5p.", "The remaining notes are on the crystal's structure and ground state.", "The gap in r²SCAN+rVV10 is typically 20 to 30% too narrow, by our tests.", "With spin–orbit coupling a gap in r²SCAN+rVV10 is usually too narrow, so it needn't be nearer the real one than the gap without."], "values": {"filled_shells": {"Rb 4p": {"electrons_per_atom": 6.0, "centre_eV": -11.11, "lower_mark_eV": -11.3, "upper_mark_eV": -10.7}, "In 5s": {"electrons_per_atom": 1.1, "centre_eV": -5.95, "lower_mark_eV": -10.9, "upper_mark_eV": -4.6}, "In 5p": {"electrons_per_atom": 1.9, "centre_eV": null, "lower_mark_eV": null, "upper_mark_eV": -1.7}, "Te 5s": {"electrons_per_atom": 1.8, "centre_eV": -10.23, "lower_mark_eV": -11.2, "upper_mark_eV": -7.7}, "Te 5p": {"electrons_per_atom": 4.8, "centre_eV": -1.6, "lower_mark_eV": -3.5, "upper_mark_eV": -0.5}}, "shares_within_0.3_eV_of_the_valence_band_top_percent": {"Te 5p": 96, "Ca 3d": 1, "the rest": 2}, "shares_within_0.3_eV_of_the_conduction_band_bottom_percent": {"In 5s": 35, "Te 5p": 31, "In 5p": 12, "Te 5s": 7, "Ca 3d": 3, "the rest": 12}, "shares_of_the_highest_filled_state_percent": {"Te 5p": 98, "In 5p": 1, "the rest": 2}, "shares_of_the_lowest_empty_state_percent": {"In 5s": 33, "Te 5p": 25, "In 5p": 12, "Te 5s": 11, "Ca 3d": 4, "the rest": 15}}, "structure": {"cell": {"a": 4.529, "b": 16.128, "c": 12.126}, "sites": [["Rb", "4c", 0, 0.2508, 0.25], ["Ca", "4a", 0, 0, 0], ["In", "4c", 0, 0.542, 0.25], ["Te", "4c", 0, 0.931, 0.25], ["Te", "8f", 0, 0.3674, 0.5585]], "relaxed_in": "r²SCAN+rVV10", "starting_structure": "a calculated one from the Open Quantum Materials Database"}, "ground_state": {"method": "r²SCAN+rVV10", "program": "our DFT code", "energy_above_hull_meV_per_atom": 40, "magnetic_order": "none"}, "notes_on_the_results": {"notes": ["Part of In 5p lies far down, among the s bands, which pull its lower mark down to −10.5 eV, and can pull its centre too, which comes out at −4.29 eV, so neither is given as a value.", "The highest energy at which Rb 4p holds most of the states is −10.86 eV, with no empty range between that and the next filled states."]}, "run_times": {"this_property": ["Our DFT code, r²SCAN+rVV10 single point with density of states, 2 runs (12 atoms, 108 k-points, 845-point k-mesh for the density of states): 76 to 87 s each on 16 vCPUs (Intel Xeon).", "Of these, the runs added for the analysis of the shells (methods run: r²SCAN+rVV10) used 20 vCPU-minutes.", "Of these, the runs added for the analysis of the band edges (methods run: r²SCAN+rVV10) used 23 vCPU-minutes.", "A calculation may also rest on runs that weren't added for it."]}}